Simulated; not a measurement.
{"step": "HfH(NH2)Cl* → HfH(NH2)* + Cl*", "face": "HfN(100)", "about": "Part of a network of reactions for the thermal atomic layer deposition of HfN on itself. The slab was cut from the crystal at rev-vdW-DF2's lattice (a = 4.529 Å), and is 6.9 Å thick, with its lowest 50% of atoms held and Hf and N outermost. In rev-vdW-DF2 it had the lowest surface energy of 6 endings with the film's own formula, of 6 low-index faces that aren't polar, each in its smallest cell. In rev-vdW-DF2's tests of this slab with Cl, CO and an adatom, a finer k-mesh than the energies' moved an energy of adsorption by up to 0.02 eV (1.1%), a wider cell (where the site was the same) by 0.01 eV (0.6%), and more held layers by 0.07 eV (3.0%), where the percentages are of those energies' mean size. Its low work function can bring the program's warning of density in the vacuum, but 7.5 Å more vacuum moved the energies of NH₃, NH₂ and Br by at most 0.001 eV (0.1% of their binding). Vibrations are taken on a rigid slab, so by the reduced mass the stretch of a bond to one of its N, other than H's, can be a quarter or more too low.", "method": "Plane-wave PAW DFT in our DFT code. rev-vdW-DF2 made the structures and vibrations, from starts that learned potentials proposed, and r²SCAN+rVV10, optB88-vdW and RPBE are single points on those structures. optB88-vdW is close kin to rev-vdW-DF2, so their agreement shows little, and RPBE has no dispersion, so it binds large fragments too weakly. A star marks what is adsorbed. Each fragment is alone in its cell on a clean face, where a film that grows is crowded and rough. Energies are electronic, with no zero-point energy unless they say so. The slab is Hf40N40, with its lowest 40 atoms held, in a cell of 1.03 nm² by 25 Å, with a dipole correction. Its k-mesh is 2×2 shifted for structures and 3×3 for energies, which are extrapolated from a Gaussian smearing of 0.2 eV. Each energy had a search for lower electronic states. rev-vdW-DF2's also tested for a magnet, and the other methods have spin only where it found one. Wavenumbers are with the slab held still, so by the reduced mass the stretch of a bond to one of its atoms is too low, by up to about half where that atom is much the lighter. Reactants and products are each at their lowest found, and apart, from runs that aren't among those timed here. Atoms count as bonded within 1.22 times the sum of their covalent radii plus 0.1 Å, and hollows of different stacking aren't told apart.", "search": "The learned potential PET-MAD began 18 scans and 40 guesses with the bonds half made, and refined the lowest, which it also tried at 24 other places. Another learned potential climbed from 32 copies of the lowest tops. DFT tried 1 of the lowest paths, and a lower one may exist. Moves between sites and conformers are taken to be faster than the step. One calculator jumped between all these structures, which is the likely cause of any warning on its trajectory's energy.", "known_errors": ["Against 15 barriers of small molecules on Ru, Rh, Ir and NiAl, derived from measurements (three are those of functionals that match molecular beams, one of them RPBE), the mean absolute error was 0.41 eV (46% of the mean size) in rev-vdW-DF2, 0.50 (55%) in r²SCAN+rVV10, 0.35 (39%) in optB88-vdW and 0.16 (18%) in RPBE. On average rev-vdW-DF2 put the 7 from the gas 0.56 eV (77%) too low, the 5 splittings on the surface 0.29 eV (31%) too low and the 3 recombinations 0.28 eV (22%) too high. In rev-vdW-DF2, 29 differences between them of over 0.2 eV (0.87 on average) were 58% off, and 86% had the right sign. So rev-vdW-DF2 missed our pass mark (0.2 eV and 25%, with differences under 50% off and 85% right in sign). RPBE met it. Trends between faces are barely tested. No measured case had a halogen, a precursor or a large ligand, or was on Mo or a silicide.", "In all 26 whole reactions that were checked against tabulated enthalpies (of metal halides, carbonyls and RuO₄), all four methods put the way from the gaseous precursor to the film too far uphill, by a mean 1.6 to 1.9 eV a molecule (47% to 57% of the mean size). Their spread doesn't show this error, and how it's shared among the steps is unknown.", "A random 162 steps were searched again on PET-MAD alone, about three times as hard and from another seed. In rev-vdW-DF2 its top was over 0.1 eV lower (about 14% of a typical barrier) in 24, and that much higher in 11. Only 10 of the lower ones were converged saddles that lead to the products, and those were at most 0.5 eV lower.", "As a test of the program alone, VASP made r²SCAN+rVV10 single points on the same structures for 1099 steps of smaller fragments without spin. Its barriers differed from our DFT code's by a mean 0.004 eV (0.6% of their mean size), and by at most 0.03."], "outcome": "The top is a saddle that was converged on DFT's forces, with a negative curvature along its mode. DFT relaxations from its two sides gave the structures before and after it. Those could stop at 0.05 eV/Å, so either may be a shelf and no true minimum.", "top_above_the_reactants_eV": {"rev-vdW-DF2": 0.75, "r²SCAN+rVV10": 0.75, "optB88-vdW": 0.69, "RPBE": 0.72, "range": "0.06 eV, 8% of their mean size (0.06 eV without RPBE)"}, "reaction_energy_eV": {"rev-vdW-DF2": 0.41, "r²SCAN+rVV10": 0.35, "optB88-vdW": 0.34, "RPBE": 0.24, "range": "0.17 eV, 51% of their mean size (0.07 eV without RPBE)", "signs": "agree"}, "rates": {"about": "By transition-state theory, at kT/h over the highest in free energy of the top and the two sides, with no tunnelling, diffusion or count of equivalent paths. Where two fragments meet, a constant is per site, and is to be multiplied by both coverages. The adsorbate's atoms vibrate harmonically on a rigid slab, with imaginary modes and those under 50 cm⁻¹ raised to that, which understates the entropy of what is loosely bound.", "°C": [200, 300, 400], "forward": {"rev-vdW-DF2_zero_point_change_to_the_top_eV": -0.02, "rev-vdW-DF2_prefactor_over_the_top_at_300_°C_per_s": "3.7e+12", "log10_rate_constant_per_s": {"rev-vdW-DF2": [4.7, 6.1, 7.1], "r²SCAN+rVV10": [4.7, 6.1, 7.1], "optB88-vdW": [5.3, 6.6, 7.5], "RPBE": [5.0, 6.4, 7.3], "range": [0.6, 0.5, 0.4], "range_without_RPBE": [0.6, 0.5, 0.4]}}, "backward": {"rev-vdW-DF2_zero_point_change_to_the_top_eV": 0.0, "rev-vdW-DF2_prefactor_over_the_top_at_300_°C_per_s": "1.3e+12", "log10_rate_constant_per_s": {"rev-vdW-DF2": [8.4, 9.1, 9.5], "r²SCAN+rVV10": [7.8, 8.5, 9.1], "optB88-vdW": [8.3, 9.0, 9.4], "RPBE": [6.9, 7.8, 8.5], "range": [1.5, 1.3, 1.0], "range_without_RPBE": [0.6, 0.6, 0.4]}}}, "in_rev-vdW-DF2": {"apart": {"HfH(NH2)Cl*": "Hf to 4 Hf and 1 N; Cl to 1 Hf; H to 1 Hf; N to 1 Hf", "HfH(NH2)*": "Hf to 4 Hf and 1 N; H to 1 Hf; N to 1 Hf", "Cl*": "Cl to 1 Hf"}, "along_the_path": {"before": {"eV_against_the_top_on_the_structures_mesh": -0.42, "parting_Hf1–Cl2_Å": 2.56, "bonded": "Hf to 4 Hf and 1 N; Cl to 1 Hf; H to 1 Hf; N to 1 Hf"}, "top": {"eV_against_the_top_on_the_structures_mesh": 0.0, "parting_Hf1–Cl2_Å": 3.47, "bonded": "Hf to 4 Hf and 1 N; Cl to 2 Hf; H to 1 Hf; N to 1 Hf"}, "after": {"eV_against_the_top_on_the_structures_mesh": -0.32, "parting_Hf1–Cl2_Å": 5.06, "bonded": "Hf to 4 Hf and 1 N; Cl to 1 Hf; H to 1 Hf; N to 1 Hf"}}, "at_the_top": {"bonds_to_the_slab_Å": {"Hf1–N(s)": [2.05], "Hf1–Hf(s)": [3.01, 3.07, 3.1, 3.17], "Cl2–Hf(s)": [2.65, 3.14], "H3–Hf(s)": [2.02], "N4–Hf(s)": [2.31]}, "own_bonds_Å": {"Hf1–H3": 2.04, "Hf1–N4": 2.17, "N4–H5": 1.03, "N4–H6": 1.03}, "bader_charge_e": -0.87, "bader_charges_e": {"Hf1": 1.2, "Cl2": -0.76, "H3": -0.65, "N4": -1.36, "H5": 0.34, "H6": 0.36}, "work_function_eV": {"clean": 2.87, "with_it": 3.32}, "d_band_centre_of_the_bonded_atoms_when_clean_eV": 1.44, "largest_move_of_a_slab_atom_Å": 0.2, "wavenumbers_cm-1": "63i 63 92 108 143 165 205 314 443 470 503 614 659 1092 1248 1451 3319 3407", "structure_Å": "Hf1 0.00 0.00 2.02; Cl2 2.27 2.59 2.40; H3 -1.75 1.04 1.99; N4 1.98 -0.84 2.30; H5 2.05 -1.77 2.74; H6 2.68 -0.22 2.73; Hf(s) 2.15 -0.94 -0.01; Hf(s) -0.96 -2.00 -0.01; Hf(s) 1.15 2.18 0.04; Hf(s) -1.99 1.14 -0.02; N(s) 0.08 0.11 -0.02; Hf(s) 4.11 3.13 -0.09"}}, "run_times": ["a search for a fragment's poses with the learned potential PET-MAD (86 atoms): 444 s on 16 vCPUs (AMD EPYC).", "a search for a step's saddles with the learned potential PET-MAD (86 atoms): 757 s on 16 vCPUs (Intel Xeon).", "rev-vdW-DF2 search for a saddle and its ends in our DFT code, with the learned potential PET-MAD choosing the steps (86 atoms): 537 s on 16 vCPUs (AMD EPYC).", "rev-vdW-DF2 relaxation of a slab in our DFT code (80 atoms): 41 s on 16 vCPUs (AMD EPYC).", "rev-vdW-DF2 single point on a slab in our DFT code, with a search for lower electronic states, 3 runs (80 to 86 atoms): 50 to 641 s each on 16 vCPUs (AMD EPYC, Intel Xeon).", "r²SCAN+rVV10 single point on a slab in our DFT code, with a search for lower electronic states, 2 runs (80 to 86 atoms): 185 to 276 s each on 16 vCPUs (AMD EPYC).", "optB88-vdW single point on a slab in our DFT code, with a search for lower electronic states, 2 runs (80 to 86 atoms): 68 to 91 s each on 16 vCPUs (AMD EPYC).", "RPBE single point on a slab in our DFT code, with a search for lower electronic states, 2 runs (80 to 86 atoms): 60 to 61 s each on 16 vCPUs (AMD EPYC).", "searches for saddles and their ends with a learned potential, and not DFT (86 atoms): 24 s on one shared H100.", "rev-vdW-DF2 force constants of an adsorbate by finite differences in our DFT code (86 atoms): 916 s on 16 vCPUs (AMD EPYC)."]}